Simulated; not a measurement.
{"material": "amorphous B₄₅C₂₈Si₁₄N₁₃ at 1.925 g/cm³", "family": "covalent amorphous films", "design": {"base": "B", "second": "C", "second_percent": 28, "third": "N", "third_percent": 13, "fourth": "Si", "fourth_percent": 14, "packing": 68}, "nominal_atomic_percent": {"B": 45.0, "C": 28.0, "N": 13.0, "Si": 14.0}, "method": "One cell of this glass, which learned potentials quenched from the melt and DFT then relaxed. One cell's values scatter about the glass's. Springs hindered gas molecules from forming while it was hot, and where there is Si they also hinder any O from bonding to C or H. The density is an input. So fast a quench leaves far more dangling bonds than a real film has, and the composition may really crystallise or unmix. VASP then calculated the cells in r²SCAN+rVV10 at one k-point, without spin. A cell counts as relaxed if no force is over 0.15 eV/Å. A learned potential proposes how the ions follow a strain or a field, and directions in which it slides are pinned. That can leave one cell's modulus a fifth too high. The moduli are Voigt's averages, an upper bound. Neighbours are counted within 0.4 Å of the sum of their covalent radii but not across four-membered rings, and their means are over the atoms other than hydrogen. The mean bond length averages each kind of bond's median, and leaves out bonds to hydrogen. The formation energy is from the elements' crystals and molecules, whose runs had their own cutoff and k-meshes, with no correction. The electrons' responses are plain r²SCAN's. The spectrum is of independent electrons on a finer mesh, with the empty bands raised by HSE06's shift. The index is at 633 nm, from ε∞ in a finite field, with that spectrum's dispersion. A defect's absorption can pull a cell's index below √ε∞.", "check_against_measurements": {"summary": "Against measurements on deposited films, at their measured densities, this method's mean error, and its root-mean-square error in a change, were: Young's modulus 15% high and 31% (9 cases, and 4 with no value); index 31% high and 76% (10 cases, and 7 with no value); dielectric constant κ 4% low and 23% (13 cases, and 1 with no value). Over amorphous materials of all sorts, they were 1% high and 2% for 50 bond lengths, and 1% high and 13% for 53 coordination numbers. The index did no better than predicting no change. No formation energy or thermal conductivity was compared.", "properties": {"Young's modulus": {"bar": "missed, with an error in a change of 31%, against a bar of 22% and 143% for predicting no change", "least_change_taken_as_resolved": "37%"}, "dielectric constant κ": {"bar": "missed, with an error in a change of 23%, against a bar of 15% and 40% for predicting no change", "least_change_taken_as_resolved": "27%"}, "mean bond length": {"bar": "missed, with an error in a change of 2.7% among films, against a bar of 2% and 22% for predicting no change", "least_change_taken_as_resolved": "4%"}, "mean coordination number": {"bar": "missed, with an error in a change of 13% (15% among films), against a bar of 10% and 69% for predicting no change", "least_change_taken_as_resolved": "17%"}}, "failed": {"refractive index": "an error in a change of 76%, against a bar of 3.5% and 18% for predicting no change"}}, "atoms_in_the_cell": {"B": 45, "C": 28, "N": 13, "Si": 14}, "density_g_per_cm3": 1.925, "youngs_modulus_gpa": 170.247, "mean_coordination": 3.5, "mean_bond_length_angstrom": 1.698, "formation_energy_ev_per_atom": -0.053, "pressure_gpa": -5.265, "bulk_modulus_gpa": 88.735, "shear_modulus_gpa": 72.124, "failures": [], "structure_from_the_learned_potential": {"cubic_cell_side_angstrom": 10.644, "positions_angstrom": {"B": [[1.062, 9.96, 2.972], [4.653, 0.152, 6.724], [9.248, 3.908, 3.37], [9.567, 3.344, 1.605], [7.617, 7.559, 2.425], [9.722, 0.631, 1.674], [0.759, 4.728, 3.206], [3.774, 6.441, 1.806], [6.903, 3.034, 4.112], [3.889, 8.003, 1.065], [7.757, 5.829, 9.952], [1.491, 2.037, 9.045], [8.661, 3.542, 6.015], [3.283, 2.537, 3.087], [10.349, 3.486, 8.173], [7.673, 1.333, 0.152], [2.594, 8.696, 4.871], [2.295, 3.328, 4.988], [4.472, 9.274, 8.836], [7.6, 10.043, 1.928], [9.626, 6.093, 2.189], [2.815, 5.902, 6.678], [4.437, 3.183, 9.621], [1.865, 5.811, 5.284], [8.556, 5.251, 8.061], [6.471, 1.881, 6.41], [3.339, 4.356, 7.209], [5.633, 8.594, 2.656], [10.04, 5.85, 6.736], [4.85, 1.501, 4.546], [7.594, 4.09, 7.531], [1.283, 0.865, 0.776], [3.229, 8.576, 6.511], [9.999, 2.009, 10.195], [1.324, 7.07, 6.227], [0.836, 7.358, 3.285], [3.0, 6.22, 4.224], [2.648, 0.692, 4.616], [6.19, 0.694, 8.734], [5.586, 10.211, 0.536], [8.158, 2.263, 8.486], [5.45, 6.963, 3.129], [9.706, 8.71, 2.174], [0.876, 2.061, 3.037], [3.174, 1.853, 6.809]], "C": [[8.851, 4.707, 1.986], [0.542, 0.684, 2.221], [1.767, 4.655, 4.381], [4.049, 9.534, 7.383], [3.93, 5.097, 1.08], [8.841, 6.267, 9.095], [8.348, 3.52, 4.547], [2.369, 9.958, 3.881], [4.487, 2.407, 0.197], [2.663, 0.164, 0.68], [5.258, 10.394, 9.643], [2.665, 1.262, 8.343], [3.837, 0.933, 5.651], [9.66, 4.429, 7.01], [6.736, 0.497, 1.134], [7.622, 2.722, 7.033], [6.662, 5.242, 10.64], [4.417, 1.353, 2.995], [10.506, 7.212, 6.796], [1.846, 7.349, 4.513], [9.078, 1.879, 0.814], [4.213, 6.055, 3.391], [4.011, 4.205, 8.688], [2.049, 2.064, 4.094], [6.207, 3.509, 2.672], [0.058, 3.367, 2.708], [4.741, 9.258, 1.596], [2.585, 7.302, 7.22]], "N": [[1.092, 3.405, 8.562], [0.389, 8.672, 2.741], [7.311, 1.44, 9.349], [0.298, 6.087, 2.784], [6.701, 6.44, 2.639], [7.033, 8.879, 2.562], [2.972, 3.235, 6.365], [8.99, 7.428, 2.073], [9.499, 2.553, 8.905], [0.737, 1.566, 10.233], [5.847, 0.861, 7.28], [9.037, 9.99, 1.84], [6.097, 2.126, 5.007]], "Si": [[5.624, 1.952, 1.741], [4.468, 4.271, 2.87], [2.975, 3.491, 0.965], [3.751, 0.859, 9.97], [3.547, 10.466, 2.351], [2.18, 4.453, 9.429], [2.386, 9.079, 10.488], [7.069, 4.916, 1.777], [4.93, 5.402, 10.151], [2.034, 6.84, 8.988], [10.327, 9.143, 7.349], [4.177, 7.556, 9.785], [2.254, 9.987, 8.135], [10.322, 7.332, 8.799]]}}, "structure_relaxed_by_dft": {"cubic_cell_side_angstrom": 10.644, "positions_angstrom": {"B": [[1.081, 9.955, 2.959], [4.663, 0.147, 6.72], [9.249, 3.898, 3.365], [9.562, 3.335, 1.621], [7.606, 7.563, 2.48], [9.739, 0.617, 1.671], [0.743, 4.74, 3.211], [3.85, 6.373, 1.94], [6.924, 3.049, 4.117], [4.023, 7.931, 1.178], [7.706, 5.948, 9.923], [1.515, 2.04, 9.046], [8.68, 3.602, 6.042], [3.295, 2.511, 3.048], [10.371, 3.507, 8.157], [7.706, 1.297, 0.148], [2.589, 8.685, 4.828], [2.361, 3.326, 4.957], [4.461, 9.254, 8.827], [7.605, 10.033, 1.946], [9.597, 6.083, 2.206], [2.63, 5.89, 6.873], [4.504, 3.209, 9.588], [1.614, 5.752, 5.3], [8.618, 5.202, 8.094], [6.501, 1.846, 6.403], [3.326, 4.372, 7.211], [5.627, 8.589, 2.712], [10.298, 5.901, 6.67], [4.87, 1.486, 4.536], [7.583, 4.026, 7.64], [1.316, 0.9, 0.804], [3.205, 8.602, 6.506], [10.03, 2.036, 10.206], [1.28, 7.026, 6.212], [0.826, 7.354, 3.273], [2.854, 6.059, 4.075], [2.682, 0.686, 4.603], [6.208, 0.648, 8.717], [5.599, 10.193, 0.516], [8.189, 2.211, 8.495], [5.43, 6.96, 3.246], [9.703, 8.699, 2.182], [0.886, 2.054, 3.06], [3.246, 1.879, 6.812]], "C": [[8.835, 4.693, 1.968], [0.561, 0.677, 2.225], [1.887, 4.687, 4.326], [4.044, 9.534, 7.373], [3.93, 5.091, 1.154], [8.826, 6.295, 9.074], [8.353, 3.568, 4.565], [2.407, 9.942, 3.854], [4.542, 2.422, 0.156], [2.676, 0.153, 0.656], [5.255, 10.375, 9.631], [2.71, 1.296, 8.326], [3.865, 0.93, 5.643], [9.714, 4.513, 7.022], [6.756, 0.469, 1.119], [7.616, 2.723, 7.039], [6.615, 5.366, 0.001], [4.427, 1.331, 2.965], [10.439, 7.348, 6.712], [1.864, 7.294, 4.489], [9.09, 1.866, 0.811], [4.246, 5.968, 3.549], [4.024, 4.249, 8.68], [2.063, 2.054, 4.102], [6.229, 3.498, 2.659], [0.049, 3.354, 2.748], [4.772, 9.223, 1.591], [2.554, 7.333, 7.146]], "N": [[1.107, 3.384, 8.538], [0.391, 8.661, 2.756], [7.354, 1.365, 9.333], [0.285, 6.076, 2.778], [6.685, 6.441, 2.719], [7.034, 8.887, 2.622], [3.012, 3.253, 6.344], [8.974, 7.414, 2.084], [9.508, 2.578, 8.912], [0.772, 1.604, 10.252], [5.869, 0.828, 7.269], [9.05, 9.98, 1.832], [6.134, 2.104, 4.991]], "Si": [[5.664, 1.923, 1.728], [4.503, 4.232, 2.904], [3.033, 3.457, 0.961], [3.773, 0.861, 9.955], [3.554, 10.435, 2.333], [2.191, 4.428, 9.404], [2.014, 9.217, 10.412], [7.046, 4.952, 1.779], [4.868, 5.511, 10.212], [1.899, 6.752, 8.944], [10.3, 9.21, 7.229], [3.91, 7.638, 9.822], [2.234, 10.043, 8.076], [10.275, 7.368, 8.697]]}}, "run_times": ["melt and quenches on learned NEPs in LAMMPS, and an anneal on PET-MAD-S 1.6, 6 runs (100 atoms): 4,267 to 4,851 s each on 4 vCPUs (AMD EPYC).", "r²SCAN+rVV10 relaxation in VASP, 6 runs (100 atoms): 500 to 1,047 s each on 16 vCPUs (AMD EPYC).", "r²SCAN response to a field in VASP, 2 runs (100 atoms): 644 to 1,962 s each on 16 vCPUs (AMD EPYC, Intel Xeon).", "r²SCAN response to a field in VASP (again, by damped steps, as the Born charges had missed their sum rule), with no result: 5,460 s on 16 vCPUs (Intel Xeon).", "r²SCAN+rVV10 elastic constants in VASP, 6 runs (100 atoms): 838 to 1,247 s each on 16 vCPUs (AMD EPYC, Intel Xeon).", "HSE06 levels in VASP, 4 runs (100 atoms): 89 to 106 s each on 16 vCPUs (AMD EPYC, Intel Xeon).", "r²SCAN optical spectrum in VASP, 4 runs (100 atoms): 319 to 674 s each on 16 vCPUs (AMD EPYC).", "r²SCAN response to a field in VASP (again, by damped steps, as the Born charges had missed their sum rule) (100 atoms): 3,719 s on 16 vCPUs (Intel Xeon).", "r²SCAN+rVV10 force constants in VASP (100 atoms): 421 s on 16 vCPUs (Intel Xeon).", "r²SCAN response to a field in VASP, with no result, 2 runs: 48 to 86 s each on 16 vCPUs (AMD EPYC, Intel Xeon)."]}